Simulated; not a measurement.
{"formula": "Ce5Nb2O12", "space_group": "C2/m", "property": "Bader charges", "method": {"name": "r²SCAN+U (U = 1 eV on Ce), with Bader's analysis of the density", "program": "our DFT code", "known_error": "In our tests on over 100 crystals, our DFT code's and VASP's mean charges of an element differed by 0.01 e in the median, and by about 0.3 e at most, in perchlorates, where our DFT code's match a calculation with all the electrons."}, "notes": ["Sites are numbered by element in the order of the structure's list, and are given only where an element's atoms differ by 0.05 e or more.", "A Bader charge is not an oxidation state: in a salt it's usually smaller, and in an alloy it also counts how the atoms share the space.", "Our own script averages the atoms' charges, and gives any maximum of the density on a bond between two like atoms of a non-metal or metalloid to those atoms.", "The remaining notes are on the crystal's structure and ground state.", "In our tests on UO₂, CeO₂ and CeF₃, the gap in r²SCAN+U was about 1 to 3 eV too narrow (against the measured gaps in Chen and Kaltsoyannis, J. Phys. Chem. C 126, 11426, 2022; Lukens et al., Chemical Science, 2023; and Itoh et al., Journal of Luminescence, 2009).", "r²SCAN+U can choose the wrong magnetic order, or give one to a crystal that really has none."], "caution": "The crystal's structure or ground state is in some doubt; see the notes after the results.", "values": {"mean_charges_e": {"Ce": 2.16, "Nb": 2.6, "O": -1.33}, "charges_of_unlike_sites_e": {"O1": -1.29, "O2": -1.33, "O3": -1.38, "O4": -1.31}, "mean_basin_volumes_Å3": {"Ce": 18.2, "Nb": 9.7, "O": 14.8}}, "structure": {"cell": {"a": 12.819, "b": 6.078, "c": 7.768, "beta": 107.63}, "sites": [["Ce", "2a", 0, 0, 0], ["Ce", "4i", 0.3086, 0, 0.1403], ["Ce", "4i", 0.3101, 0, 0.671], ["Nb", "4h", 0, 0.231, 0.5], ["O", "4i", -0.0012, 0, 0.3103], ["O", "4i", 0.4994, 0, 0.6755], ["O", "8j", 0.1559, 0.2507, 0.0773], ["O", "8j", 0.1593, 0.2621, 0.5789]], "relaxed_in": "r²SCAN+U (U = 1 eV on Ce)", "starting_structure": "a calculated one from the Alexandria database"}, "ground_state": {"method": "r²SCAN+U", "program": "our DFT code", "energy_above_hull_meV_per_atom": 14, "magnetic_order": "antiferromagnetic", "kind_of_order_is_decided_in_this_method": false}, "notes_on_the_results": {"notes": ["The remaining notes are on the crystal's structure and ground state.", "The magnetic order is undecided, since the lowest states are too close to rank with confidence."]}, "run_times": {"this_property": ["Our DFT code, r²SCAN+U single point with Bader charges (38 atoms, 72 k-points, spin-polarised): 18 min on 16 vCPUs (Intel Xeon)."]}}